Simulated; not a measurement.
{"formula": "Ti8CN7", "space_group": "Fm-3m", "property": "plasma frequency and Fermi velocity", "method": {"name": "r²SCAN", "program": "The DFT code and BoltzTraP2 26.3.1", "known_error": "In our tests on 28 metals, its plasma frequencies missed the measured ones by 13% in the median and were mostly too high, most of all in the magnets Fe and FeSn, at 1.7 and 2.6 times the measured."}, "notes": ["BoltzTraP2 interpolated the bands from 752 irreducible k-points. The sums over the Fermi surface are at 300 K, without spin–orbit coupling. The plasma frequency is Drude's, unscreened. All electrons are taken to have one mean free path λ, which isn't calculated. Correlations that make electrons heavier are left out."], "structure": {"cell": {"a": 8.488}, "sites": [["Ti", "8c", 0.25, 0.25, 0.25], ["Ti", "24e", 0.2475, 0, 0], ["C", "4a", 0, 0, 0], ["N", "4b", 0.5, 0.5, 0.5], ["N", "24d", 0, 0.25, 0.25]], "relaxed_in": "r²SCAN", "starting_structure": "an ordered model of a disordered alloy, made by putting other elements into a structure from the Materials Project or the Crystallography Open Database and relaxing it with the learned potential PET-OMat"}, "values": {"plasma_frequency_eV": 5.83, "rms_fermi_velocity_1e5_m_per_s": 5.7, "resistivity_times_mean_free_path_1e-16_ohm_m2": 8.78}, "ground_state": {"method": "r²SCAN", "program": "dft", "energy_above_hull_meV_per_atom": 1, "magnetic_order": "none"}, "run_times": {"this_property": ["r²SCAN single point with band energies, 2 runs (16 atoms, 7×7×7 k-mesh): 11 s (bands at 56 k-points) and 16 s (bands at 29 k-points) on 4 vCPUs.", "r²SCAN single point with band energies, 7 runs (16 atoms, 7×7×7 k-mesh): from 7 s (bands at 120 k-points) to 31 s (bands at 752 k-points) on 16 vCPUs, summing to 96 s.", "BoltzTraP2, band interpolation and Boltzmann transport, 5 runs (16 atoms): from 10 s (8 bands, 120 irreducible k-points) to 20 s (8 bands, 752 irreducible k-points) on 4 vCPUs (Intel Xeon), summing to 65 s.", "Together these used 32 vCPU-minutes."]}}